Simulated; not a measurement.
{"fragment": "F2", "formula": "F2", "face": "IrAl(110)", "about": "Part of a network of reactions for the thermal atomic layer deposition of IrAl on itself. The slab was cut from the crystal at rev-vdW-DF2's lattice (a = 3.006 Å), and is 6.5 Å thick, with its lowest 50% of atoms held and Al and Ir outermost. In rev-vdW-DF2 it had the lowest surface energy, by only 1 to 3%, of 8 endings of 5 low-index faces that aren't polar, each in its smallest cell, at chemical potentials midway between those of the film's equilibria with its two neighbouring solids. In rev-vdW-DF2's tests of this slab with Cl, CO and an adatom, a finer k-mesh than the energies' moved an energy of adsorption by up to 0.04 eV (2.2%), a wider cell (where the site was the same) by 0.02 eV (1.0%), and more held layers by 0.08 eV (4.1%), where the percentages are of those energies' mean size.", "method": "Plane-wave PAW DFT. rev-vdW-DF2 made the structures and vibrations, from starts that learned potentials proposed, and r²SCAN+rVV10, optB88-vdW and RPBE are single points on those structures. optB88-vdW is close kin to rev-vdW-DF2, so their agreement shows little, and RPBE has no dispersion, so it binds large fragments too weakly. A star marks what is adsorbed. Each fragment is alone in its cell on a clean face, where a film that grows is crowded and rough. Energies are electronic, with no zero-point energy unless they say so. The slab is Al32Ir32, with its lowest 32 atoms held, in a cell of 1.02 nm² by 22.5 Å, with a dipole correction. Its k-mesh is 2×2 shifted for structures and 3×3 for energies, which are extrapolated from a Gaussian smearing of 0.2 eV. Each energy had a search for lower electronic states. rev-vdW-DF2's also tested for a magnet, and the other methods have spin only where it found one. Free molecules and solids were relaxed in rev-vdW-DF2 too, in cells and meshes of their own, and each method has one cutoff for them and the slab. Atoms count as bonded within 1.22 times the sum of their covalent radii plus 0.1 Å, and hollows of different stacking aren't told apart. Wavenumbers are with the slab held still, so by the reduced mass the stretch of a bond to one of its atoms is too low, by up to about half where that atom is much the lighter.", "search": "The learned potential PET-MAD relaxed 40 starts, which were made by docking it at random sites. Another learned potential relaxed 48 more starts. DFT relaxed 2 of the proposed structures.", "known_errors": ["Against 9 binding energies of H, O and small molecules on Ru, Rh and Ir, derived from measurements, the mean absolute error was 0.33 eV (29% of the mean size) in rev-vdW-DF2, 0.49 (43%) in r²SCAN+rVV10, 0.33 (29%) in optB88-vdW and 0.29 (25%) in RPBE. In rev-vdW-DF2, all of them were too strong. RPBE's error is mostly that of NH₃ and two alkanes, which it binds too weakly or not at all. In rev-vdW-DF2, 7 differences between them of over 0.2 eV (0.61 on average) were 25% off, and 100% had the right sign. So rev-vdW-DF2 missed our pass mark (0.2 eV and 25%, with differences under 50% off and 85% right in sign). Trends between faces are barely tested. No measured case had a halogen, a precursor or a large ligand, or was on Mo or a compound.", "A random 75 early fragments were searched again, about three times as hard and from another seed. In rev-vdW-DF2 that found a state over 0.1 eV lower (3% of a mean formation energy) in 6 of them, by at most 0.8 eV. The larger ones among them had had about 50 to 65 starts on PET-MAD, where later ones have 112."], "first_starts_that_became_something_else_on_PET-MAD": {"2 F*": 40}, "outcome": "No minimum was found in which it stays whole. In rev-vdW-DF2 the lowest of its starts relaxed to 2 F*.", "run_times": ["a search for a fragment's poses with the learned potential PET-MAD (66 atoms): 87 s on 16 vCPUs (AMD EPYC).", "relaxations with a learned potential, and not DFT (66 atoms): 8 s on one shared H100.", "rev-vdW-DF2 relaxation of a slab, 3 runs (64 to 66 atoms): 18 to 185 s each on 16 vCPUs (AMD EPYC).", "rev-vdW-DF2 single point on a slab, with a search for lower electronic states, 2 runs (64 atoms): 18 to 173 s each on 16 vCPUs (AMD EPYC).", "r²SCAN+rVV10 single point on a slab, with a search for lower electronic states (64 atoms): 67 s on 16 vCPUs (AMD EPYC).", "optB88-vdW single point on a slab, with a search for lower electronic states (64 atoms): 24 s on 16 vCPUs (AMD EPYC).", "RPBE single point on a slab, with a search for lower electronic states (64 atoms): 18 s on 16 vCPUs (AMD EPYC)."]}